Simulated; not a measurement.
{"formula": "NiTa2O6", "space_group": "P4_2/mnm", "property": "band gap", "method": {"name": "HSE06, without phonons or spin–orbit coupling, but for the values that name the coupling", "program": "dft", "known_error": "In our tests on 44 magnetic insulators of 3d metals, HSE06 missed the measured gap, mostly an edge of absorption, by 0.7 eV on average, and was usually too wide."}, "notes": ["Whether the gap is direct is judged in the zone of the magnetic cell, which is twice as large as the crystal's primitive cell and folds its bands.", "Excitations within a partly filled d shell can absorb light far below this gap.", "That is with the moments along c, and is only an estimate, since a magnet's band edges may be other states in the two methods.", "The remaining notes are on the crystal's structure and ground state.", "r²SCAN+U can choose the wrong magnetic order, or give one to a crystal that really has none."], "values": {"band_gap_eV": 4.42, "gap_type": "indirect", "least_direct_gap_eV": 4.51, "band_gap_with_spin_orbit_eV": 4.41, "sizes_of_the_largest_moments_within_atomic_spheres_μB": {"Ni": 1.73}}, "measured": ["Measured: ordered moment 1.6 μB (for Ni, 1.5 K, neutron powder diffraction).", "Measured: ordered moment 1.93 μB (for Ni, at 2 K, by neutron diffraction, on a powder).", "Measured: ordered moment 1.93 μB (tri-rutile, for Ni, 2 K, neutron powder diffraction)."], "structure": {"cell": {"a": 4.73, "c": 9.114}, "sites": [["Ni", "2a", 0, 0, 0], ["Ta", "4e", 0, 0, 0.3314], ["O", "4f", 0.31, 0.31, 0], ["O", "8j", 0.2971, 0.2971, 0.3255]], "relaxed_in": "r²SCAN+U (U = 2.4 eV on Ni)", "starting_structure": "a measured one from the Crystallography Open Database"}, "ground_state": {"method": "r²SCAN+U", "program": "dft", "energy_above_hull_meV_per_atom": 0, "band_gap_eV": 3.37, "band_gap_with_spin_orbit_eV": 3.37, "magnetic_order": "antiferromagnetic"}, "notes_on_the_results": {"notes": ["The gap with spin–orbit coupling is HSE06's, less the 0.01 eV that the coupling takes from the gap in r²SCAN+U on this structure."]}, "run_times": {"this_property": ["HSE06 single point with band energies (36 atoms, 12 k-points, bands at 3 k-points, spin-polarised): 5.4 min on 16 vCPUs (AMD EPYC)."]}}